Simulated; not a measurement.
{"formula": "Ba2HoOsO6", "space_group": "Fm-3m", "property": "refractive index and optical absorption", "method": {"name": "r²SCAN by independent particles, moved to HSE06's gap, without excitons, local fields, phonons or spin–orbit coupling", "program": "our DFT code", "known_error": "We have no test on magnets or with 4f electrons held in the core, and in our tests on 54 other crystals with direct gaps over 1.2 eV, it missed the refractive index measured below the gap by 3% on average."}, "notes": ["Spin–orbit coupling, which is left out, may change the gap and this spectrum.", "Spin–orbit coupling, which is left out, may lower the onsets.", "The onsets share the error of HSE06's gap. In our one test on a magnet of a 4d or 5d metal HSE06's gap was about 2 eV wider than the measured one, and in 44 magnetic insulators of 3d metals it missed by 0.7 eV on average.", "The remaining notes are on the crystal's structure and ground state.", "Ho is calculated as trivalent, with its 4f electrons held in the core, so their moment and levels are left out. Its PAW file is pslibrary's, regenerated with an added f projector that was set by agreement with VASP.", "The ground state's values with spin–orbit coupling are our DFT code's without it, plus the changes that VASP finds in r²SCAN, since our DFT code can't add it with our PAW files that hold 4f electrons in the core.", "The magnetic orders were compared without spin–orbit coupling, which is strong on Os, and can change which is lowest.", "r²SCAN can choose the wrong magnetic order, or give one to a crystal that really has none."], "caution": "Some of these results are doubtful; see the notes after them.", "structure": {"cell": {"a": 8.35}, "sites": [["Ba", "8c", 0.25, 0.25, 0.25], ["Ho", "4a", 0, 0, 0], ["Os", "4b", 0.5, 0.5, 0.5], ["O", "24e", 0.2646, 0, 0]], "relaxed_in": "r²SCAN", "starting_structure": "a calculated one from the Open Quantum Materials Database"}, "values": {"refractive_index_at_long_wavelengths": 2.22, "electronic_permittivity": 4.91, "refractive_index_at_589_nm": 2.38, "abbe_number": null, "onset_of_direct_absorption_at_1_per_μm_eV": 2.79, "onset_above_band_gap_eV": 0.9, "onset_of_direct_absorption_at_10_per_μm_eV": 2.88, "direct_absorption_at_589_nm_per_μm": 0, "efficiency_of_an_ideal_solar_cell_0.5_μm_thick_by_direct_absorption_percent": 6.2}, "ground_state": {"method": "r²SCAN", "program": "our DFT code", "energy_above_hull_meV_per_atom": 0, "magnetic_order_without_4f_moments": "antiferromagnetic"}, "notes_on_the_results": {"notes": ["Every transition is moved up by 1.17 eV, which makes the least direct gap 2.15 eV, as in HSE06. The band gap in HSE06 is 1.88 eV, and without phonons nothing is absorbed between the two.", "The transition across r²SCAN's least direct gap is weak: its Kane energy 2|p|²/m is 0.03 eV, as a mean over polarisations. That is summed over the 2 transitions within about 0.03 eV of the lowest. The first transition at that point whose mean Kane energy is 1 eV or more lies 1.88 eV higher.", "Direct absorption that is under 1 per μm, but can still matter in a thick piece, begins at the least direct gap of 2.15 eV.", "The polarisations' onsets lie close together: their spread, from where one reaches 1 per μm to where all do, is 0.07 eV.", "Up to 9 eV, the mean ε₂, smoothed by 0.1 eV, has peaks of 6.8 at 3.0 eV, 6.4 at 5.2 eV, 1.6 at 6.9 eV and 7.5 at 8.5 eV.", "The mean index rises by 0.2310 from 656 to 486 nm, for an Abbe number of 6.0, which doesn't count, since the crystal absorbs at or near those wavelengths.", "Sunlight (AM1.5G) offers 17.4 mA/cm² above the band gap of 1.88 eV, of which a film 500 nm thick on a mirror, with no reflection at its front, absorbs 4.4 by direct transitions. With only the radiative loss of a perfect absorber with that gap, a film's efficiency would be 6.2%. That is as uncertain as the absorption near the edge.", "The shift exceeds the gap that it corrects, so the strength of the absorption near the edge is uncertain. Where that absorption is strong, the index is uncertain too, even at long wavelengths. In a magnet one shift for all transitions is crude, and those within an ion's own shell, which colour many such crystals, are missing. Its magnetic order, with its orbitals, has less symmetry than the given structure, and so adds to any difference between polarisations. Domains, or warmth, would average that part out. If p, d or f levels of Os form a band edge, spin–orbit coupling mixes them, which can brighten a weak or forbidden transition, though not one that parity forbids. The 4f electrons of Ho are held in the core, so every transition from or to them is missing, and the real crystal can absorb light below these onsets.", "The order of its spins splits polarisations that the given structure makes alike, so the spread of the onsets is unsure, and the birefringence may owe something to that order.", "The remaining notes are on the crystal's structure and ground state.", "Without a U, the gap in r²SCAN of a compound with moments on an open d shell can be several times too narrow."]}, "run_times": {"this_property": ["Our DFT code, HSE06 single point (20 atoms, 32 k-points, spin-polarised): 2.2 min on 16 vCPUs (Intel Xeon).", "Our DFT code, r²SCAN single point with independent-particle optics (20 atoms, 150 k-points, 75-point k-mesh for the optics, 185 bands, k·p interpolation between the k-points, spin-polarised): 64 s on 16 vCPUs (Intel Xeon).", "Our DFT code, r²SCAN single point with independent-particle optics (20 atoms, 150 k-points, 1 k-point for the optics, 67 empty bands, spin-polarised): 39 s on 16 vCPUs (Intel Xeon).", "Together these used 63 vCPU-minutes."]}}